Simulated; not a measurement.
{"formula": "Rb3YU2Te6", "space_group": "C2/m", "property": "band gap", "method": {"name": "HSE06, without phonons or spin–orbit coupling", "program": "dft", "known_error": "We have no test on such magnets, and in our tests on four magnetic dioxides of actinides HSE06 missed the measured gap by 0.3 eV on average."}, "notes": ["The least direct gap is taken within one spin.", "Spin–orbit coupling, which is left out, splits the 5f bands of uranium, and may change this gap markedly.", "HSE06's band edges were sought on its k-mesh, at points where the ground state's bands lie at or near their edges, and where its own levels pointed to a narrower gap. So a place that symmetry doesn't fix is usually taken from those bands, and is only rough.", "HSE06 with spin–orbit coupling isn't set up here for magnets.", "Coordinates of k are in the reciprocal axes of the conventional cell.", "The remaining notes are on the crystal's structure and ground state.", "A partly filled 5f shell has several states in r²SCAN, and a calculation can end in one that is up to 0.1 eV per atom above the lowest, with another gap and another ranking of the magnetic orders.", "The ground state's moments on uranium are the spins alone, without the orbital moments that spin–orbit coupling brings. The real moments on uranium, and their order, may be quite different, or they may vanish.", "The ground state's two gaps alone don't show whether spin–orbit coupling has inverted the bands.", "r²SCAN+rVV10 can choose the wrong magnetic order, or give one to a crystal that really has none."], "caution": "The crystal's structure or ground state is in some doubt; see the notes after the results.", "structure": {"cell": {"a": 7.936, "b": 13.744, "c": 8.845, "beta": 107.41}, "sites": [["Rb", "2a", 0, 0, 0], ["Rb", "4g", 0, 0.3312, 0], ["Y", "2d", 0, 0.5, 0.5], ["U", "4h", 0, 0.1664, 0.5], ["Te", "4i", 0.2429, 0, 0.7065], ["Te", "8j", 0.2315, 0.3369, 0.7056]], "relaxed_in": "r²SCAN+rVV10", "starting_structure": "a calculated one from the Alexandria database"}, "values": {"band_gap_eV": 1.29, "gap_type": "indirect, but nearly direct", "valence_top_at": "near k = (0.67, 0, −0.33)", "conduction_bottom_at": "zone-boundary point k = (0, 1, 0)", "least_direct_gap_eV": 1.31, "least_direct_gap_at": "zone-boundary point k = (0, 1, 0)", "band_gap_with_spin_orbit_eV": null}, "ground_state": {"method": "r²SCAN+rVV10", "program": "dft", "energy_above_hull_meV_per_atom": 1, "band_gap_eV": 0.35, "band_gap_with_spin_orbit_eV": 0.1, "magnetic_order": "ferromagnetic", "kind_of_order_is_decided_in_this_method": false}, "notes_on_the_results": {"notes": ["Both edges belong to the majority spin.", "The remaining notes are on the crystal's structure and ground state.", "The magnetic order is undecided, since the lowest states are too close to rank with confidence.", "The gap depends on the order: in r²SCAN+rVV10 and on the same k-points, another state, with opposed spins and no net moment, has a gap that is 0.09 eV wider.", "The magnetic order is in doubt, since the runs that ranked the orders may have filled the orbitals differently."]}, "run_times": {"this_property": ["HSE06 single point with band energies (12 atoms, 3×3×3 k-mesh, bands at 3 k-points, spin-polarised): 41 min on 16 vCPUs (Intel Xeon).", "HSE06 single point with band energies (12 atoms, 3×3×3 k-mesh, bands at 3 k-points, spin-polarised): 11 min on 32 vCPUs (Intel Xeon).", "PBEsol+U single point, 2 runs (12 atoms, 8 k-points, spin-polarised): 17 to 43 s each on 4 vCPUs (Intel Xeon).", "PBEsol+U search for the lowest filling of the orbitals (12 atoms, 8 k-points, spin-polarised, light settings): 47 s on 4 vCPUs (Intel Xeon).", "Together these used 17 vCPU-hours."]}}